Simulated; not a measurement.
{"material": "amorphous Mg₀.₉Hf₀.₁O₁.₁ on Ge", "family": "amorphous insulators on silicon, germanium and other cubic channels", "design": {"channel": "Ge", "host": "Mg", "guest": "Hf", "share": 0.1, "nitrogen": 0}, "what": "one periodic stack of amorphous Mg₀.₉Hf₀.₁O₁.₁ and Ge(001), with two interfaces", "formula": "Hf7Mg66Ge88O96", "method": "A stack is periodic, with two abrupt interfaces on Ge(001), and has no native oxide, interlayer, hydrogen or fixed charge. The insulator has just enough extra anions to take the electrons of the faces' cut bonds. The insulator was melted and quenched between the faces by the learned potential PET-MAD, with every mass set to 25 u, under restraints that keep the channel whole, its back bonds free of anions, the anions apart and the film unpolarised. Then r²SCAN relaxed it for up to about eight steps at one k-point, with the channel's inner planes held, and lined up the two sides by the potentials at their atoms. The insulator's edges are medians over 6 cells of the glass alone, which PET-MAD quenched and r²SCAN relaxed. They are from PBE0 with 1/ε∞ of exact exchange, in one snapshot of PET-MAD's zero-point and 300 K vibrations. The channel's edges are HSE06's at r²SCAN's lattice, with the valence edge raised as spin–orbit coupling raises r²SCAN's. The code is our DFT code, but for the channel's lattice and spin–orbit shift and the glass's ε∞, which are VASP's.", "check_against_measurements": {"summary": "This method failed its check, against internal photoemission from one group on 12 channels and photoemission from seven groups on silicon. Between channels, a change in the insulator's conduction edge over the channel's valence edge was 0.68 eV off (root mean square), where 0.5 was allowed and predicting no change gives 0.70. A change of insulator was 0.69 eV off for electrons, against 0.64, and 0.87 for holes, against 0.92. Without silica, both were about twice as far off as predicting no change. Against internal photoemission, the conduction edges of insulators other than silica lay 0.5 eV too low on silicon, on average, and 0.5 eV too high on germanium. Barriers for holes were 0.7 eV too high on average, and Al₂O₃'s and HfO₂'s on silicon 0.9 to 2.3 eV too high. Nine of the alloy channels weren't compared, SiGe among them. The channel's gap, which the barrier for electrons subtracts, is unchecked, as are the density, the permittivity and the bonds.", "properties": {}}, "caveats": ["The potential feels no long-range field, and it sets where the ions near the interface end up, and so the interface's dipole. Melting eight pairs again in r²SCAN moved their mean barriers by up to 0.7 eV, and the standard errors leave that out.", "A stack has a gap if r²SCAN gives it over 0.3 eV at its one k-point. The others are averaged in, and the mean is unsound if they are the majority.", "By our own rule, a cell is partly crystallised if its cations' strongest Bragg peak is over half a perfect crystal's. Glassy ones have 0.15 to 0.4 of it, and some lie between.", "The hybrid's gaps of these glasses can miss those of real films by about 2 eV either way. Silica's is 9.9 eV against a measured 8.9 (Afanas'ev and Stesmans, 2000)."], "this_stack": {"electron_barrier_ev": 2.797, "hole_barrier_ev": 2.438, "r2scan_gap_at_one_k_point_ev": 0.702}, "mean_of_all_stacks": {"electron_barrier_ev": 2.441, "hole_barrier_ev": 2.795, "percent_with_a_gap": 90.0}, "partly_crystallised": false, "strongest_bragg_peak_of_the_cations": 0.206, "mean_atom_of_the_channel_faces": {"bonds_to_insulator_anions": 2.062, "bonds_to_insulator_cations": 0.312, "bonds_along_the_face": 0.0, "share_with_under_four_bonds": 0.0}, "largest_force_left_ev_angstrom": 0.07, "quench_ps": 14.4, "structure_from_learned_potential": {"lattice_angstrom": [[11.361, 0.0, 0.0], [0.0, 11.361, 0.0], [0.0, 0.0, 32.293]], "sites_fractional": [["Ge", 0.9806, 0.9925, 0.4493], ["Ge", 0.2701, 0.2896, 0.4401], ["Ge", 0.0347, 0.5248, 0.4515], ["Ge", 0.2407, 0.7388, 0.4433], ["Ge", 0.5205, 0.0649, 0.4555], ["Ge", 0.7428, 0.2393, 0.4413], ["Ge", 0.4775, 0.5033, 0.4298], ["Ge", 0.7609, 0.789, 0.4401], ["Ge", 0.1227, 0.3912, 0.3979], ["Ge", 0.3777, 0.133, 0.4006], ["Ge", 0.1195, 0.8779, 0.4029], ["Ge", 0.3655, 0.6417, 0.3899], ["Ge", 0.6265, 0.3745, 0.3959], ["Ge", 0.8858, 0.1302, 0.3984], ["Ge", 0.6127, 0.8999, 0.3976], ["Ge", 0.8812, 0.6302, 0.4053], ["Ge", 0.0057, 0.2558, 0.3539], ["Ge", 0.2497, 0.0002, 0.3566], ["Ge", 0.0003, 0.7509, 0.3554], ["Ge", 0.2491, 0.5028, 0.3505], ["Ge", 0.5007, 0.2502, 0.3523], ["Ge", 0.7534, 0.0044, 0.3531], ["Ge", 0.509, 0.7593, 0.3516], ["Ge", 0.7568, 0.5055, 0.3554], ["Ge", 0.125, 0.125, 0.3078], ["Ge", 0.375, 0.375, 0.3078], ["Ge", 0.125, 0.625, 0.3078], ["Ge", 0.375, 0.875, 0.3078], ["Ge", 0.625, 0.125, 0.3078], ["Ge", 0.875, 0.375, 0.3078], ["Ge", 0.625, 0.625, 0.3078], ["Ge", 0.875, 0.875, 0.3078], ["Ge", 0.0, 0.0, 0.2639], ["Ge", 0.25, 0.25, 0.2639], ["Ge", 0.0, 0.5, 0.2639], ["Ge", 0.25, 0.75, 0.2639], ["Ge", 0.5, 0.0, 0.2639], ["Ge", 0.75, 0.25, 0.2639], ["Ge", 0.5, 0.5, 0.2639], ["Ge", 0.75, 0.75, 0.2639], ["Ge", 0.125, 0.375, 0.2199], ["Ge", 0.375, 0.125, 0.2199], ["Ge", 0.125, 0.875, 0.2199], ["Ge", 0.375, 0.625, 0.2199], ["Ge", 0.625, 0.375, 0.2199], ["Ge", 0.875, 0.125, 0.2199], ["Ge", 0.625, 0.875, 0.2199], ["Ge", 0.875, 0.625, 0.2199], ["Ge", 0.0, 0.25, 0.1759], ["Ge", 0.25, 0.0, 0.1759], ["Ge", 0.0, 0.75, 0.1759], ["Ge", 0.25, 0.5, 0.1759], ["Ge", 0.5, 0.25, 0.1759], ["Ge", 0.75, 0.0, 0.1759], ["Ge", 0.5, 0.75, 0.1759], ["Ge", 0.75, 0.5, 0.1759], ["Ge", 0.125, 0.125, 0.1319], ["Ge", 0.375, 0.375, 0.1319], ["Ge", 0.125, 0.625, 0.1319], ["Ge", 0.375, 0.875, 0.1319], ["Ge", 0.625, 0.125, 0.1319], ["Ge", 0.875, 0.375, 0.1319], ["Ge", 0.625, 0.625, 0.1319], ["Ge", 0.875, 0.875, 0.1319], ["Ge", 0.0032, 0.0013, 0.0861], ["Ge", 0.2547, 0.239, 0.0887], ["Ge", 0.007, 0.4972, 0.0887], ["Ge", 0.2487, 0.7497, 0.0868], ["Ge", 0.5018, 0.9963, 0.0869], ["Ge", 0.7551, 0.2457, 0.0893], ["Ge", 0.5017, 0.5013, 0.0902], ["Ge", 0.7509, 0.7494, 0.0878], ["Ge", 0.1338, 0.3667, 0.0476], ["Ge", 0.375, 0.1154, 0.0418], ["Ge", 0.1316, 0.8799, 0.0409], ["Ge", 0.3759, 0.6181, 0.046], ["Ge", 0.634, 0.3795, 0.0504], ["Ge", 0.8798, 0.1307, 0.0426], ["Ge", 0.6266, 0.8724, 0.0424], ["Ge", 0.8847, 0.6275, 0.0467], ["Ge", 0.9947, 0.273, 0.0006], ["Ge", 0.2783, 0.9706, 0.9924], ["Ge", 0.9831, 0.7714, 0.0015], ["Ge", 0.2782, 0.4667, 0.0049], ["Ge", 0.4971, 0.2669, 0.0105], ["Ge", 0.7612, 0.9957, 0.0005], ["Ge", 0.4905, 0.7463, 0.0019], ["Ge", 0.7755, 0.4845, 0.0071], ["Mg", 0.6922, 0.511, 0.708], ["O", 0.0737, 0.2486, 0.8679], ["Mg", 0.1727, 0.9951, 0.8016], ["O", 0.8006, 0.5483, 0.7561], ["Mg", 0.117, 0.4713, 0.7733], ["O", 0.8711, 0.845, 0.6658], ["Mg", 0.2967, 0.6281, 0.5828], ["O", 0.4935, 0.8388, 0.7766], ["Mg", 0.5609, 0.2154, 0.6333], ["Mg", 0.4056, 0.3109, 0.5123], ["O", 0.4143, 0.2737, 0.726], ["O", 0.962, 0.3963, 0.8021], ["O", 0.739, 0.5324, 0.9576], ["O", 0.3264, 0.7957, 0.4834], ["O", 0.009, 0.0619, 0.8013], ["O", 0.6193, 0.6526, 0.6833], ["O", 0.3175, 0.8868, 0.6908], ["O", 0.6896, 0.7629, 0.4879], ["O", 0.3061, 0.2151, 0.9159], ["O", 0.8884, 0.3857, 0.9867], ["Mg", 0.8699, 0.4365, 0.9243], ["Mg", 0.2489, 0.6144, 0.8542], ["Mg", 0.4651, 0.0433, 0.5391], ["O", 0.9784, 0.7082, 0.745], ["Mg", 0.6641, 0.659, 0.9292], ["O", 0.3462, 0.6405, 0.6422], ["O", 0.7197, 0.8231, 0.7438], ["Mg", 0.6594, 0.4656, 0.4943], ["Mg", 0.4012, 0.5337, 0.7749], ["O", 0.6418, 0.8708, 0.6405], ["O", 0.9207, 0.2362, 0.7368], ["O", 0.7172, 0.1396, 0.6494], ["Mg", 0.4491, 0.3036, 0.9267], ["Mg", 0.7269, 0.9328, 0.6916], ["O", 0.8087, 0.5303, 0.8729], ["O", 0.7466, 0.3135, 0.4897], ["O", 0.0254, 0.5022, 0.5833], ["O", 0.5434, 0.3984, 0.5352], ["O", 0.858, 0.9009, 0.4674], ["Mg", 0.536, 0.7915, 0.5909], ["Mg", 0.5065, 0.7689, 0.4935], ["Mg", 0.6746, 0.1732, 0.9229], ["O", 0.5625, 0.975, 0.7128], ["Mg", 0.1783, 0.1256, 0.5217], ["Mg", 0.7435, 0.7101, 0.5477], ["Hf", 0.2148, 0.5617, 0.6845], ["O", 0.2969, 0.0224, 0.5453], ["O", 0.0133, 0.4485, 0.4982], ["O", 0.4279, 0.1187, 0.6603], ["O", 0.1094, 0.7001, 0.6615], ["O", 0.3698, 0.1641, 0.8345], ["Mg", 0.5435, 0.215, 0.8347], ["Mg", 0.3295, 0.0584, 0.608], ["O", 0.4083, 0.6092, 0.8313], ["Mg", 0.4996, 0.7561, 0.8295], ["Hf", 0.7572, 0.7162, 0.6415], ["Mg", 0.2924, 0.846, 0.5449], ["Mg", 0.718, 0.3787, 0.865], ["O", 0.7513, 0.5452, 0.5333], ["O", 0.0404, 0.9746, 0.7041], ["Mg", 0.9576, 0.1627, 0.9023], ["O", 0.6276, 0.6379, 0.6014], ["O", 0.3782, 0.8476, 0.9853], ["Mg", 0.3213, 0.2609, 0.6745], ["O", 0.1482, 0.6277, 0.4669], ["Mg", 0.8906, 0.4561, 0.5429], ["Mg", 0.7936, 0.7043, 0.8574], ["O", 0.5525, 0.103, 0.8858], ["Mg", 0.358, 0.3844, 0.6056], ["O", 0.1983, 0.4942, 0.9608], ["O", 0.5493, 0.3559, 0.8819], ["Mg", 0.9015, 0.955, 0.8346], ["O", 0.2667, 0.5642, 0.7419], ["O", 0.2955, 0.0635, 0.7547], ["Mg", 0.4295, 0.4476, 0.853], ["O", 0.7454, 0.0272, 0.9473], ["Mg", 0.8268, 0.7253, 0.7737], ["O", 0.8349, 0.56, 0.6657], ["O", 0.0747, 0.2311, 0.5576], ["O", 0.5097, 0.6945, 0.9508], ["Mg", 0.863, 0.8872, 0.9281], ["Hf", 0.3254, 0.2327, 0.7788], ["O", 0.5244, 0.4012, 0.6259], ["O", 0.2565, 0.9731, 0.9384], ["Mg", 0.4751, 0.9331, 0.663], ["O", 0.0083, 0.7449, 0.9488], ["O", 0.663, 0.6895, 0.8201], ["Mg", 0.0704, 0.7362, 0.7945], ["O", 0.4284, 0.3714, 0.7994], ["O", 0.1705, 0.302, 0.776], ["O", 0.303, 0.4681, 0.5553], ["O", 0.9763, 0.2942, 0.6466], ["Mg", 0.9391, 0.1127, 0.5446], ["O", 0.1979, 0.8387, 0.7828], ["O", 0.4951, 0.1725, 0.4978], ["O", 0.2735, 0.4195, 0.6576], ["O", 0.1855, 0.7549, 0.5812], ["Mg", 0.4414, 0.5424, 0.5265], ["O", 0.2222, 0.9881, 0.8591], ["Mg", 0.5621, 0.3379, 0.757], ["Mg", 0.9473, 0.0646, 0.7445], ["Hf", 0.1064, 0.1869, 0.6204], ["Mg", 0.6498, 0.2176, 0.5338], ["Mg", 0.9307, 0.5702, 0.7161], ["Hf", 0.3596, 0.0632, 0.884], ["O", 0.7219, 0.9685, 0.8292], ["O", 0.5538, 0.1368, 0.7778], ["O", 0.869, 0.8793, 0.9908], ["O", 0.0339, 0.0515, 0.4966], ["O", 0.8089, 0.2717, 0.9032], ["O", 0.6609, 0.8681, 0.5585], ["Mg", 0.1143, 0.616, 0.9292], ["Mg", 0.3371, 0.8775, 0.7514], ["O", 0.677, 0.0984, 0.4557], ["O", 0.2192, 0.7294, 0.9005], ["O", 0.4307, 0.7029, 0.549], ["O", 0.5558, 0.5408, 0.752], ["Mg", 0.1313, 0.8969, 0.8987], ["O", 0.798, 0.3649, 0.5892], ["Mg", 0.9888, 0.9648, 0.6442], ["O", 0.77, 0.0897, 0.5442], ["O", 0.2428, 0.2623, 0.4937], ["Mg", 0.7683, 0.1945, 0.7062], ["O", 0.0499, 0.2344, 0.952], ["O", 0.9667, 0.9824, 0.894], ["O", 0.7335, 0.7967, 0.9044], ["Mg", 0.466, 0.1083, 0.7215], ["O", 0.9178, 0.7809, 0.8253], ["O", 0.3817, 0.4007, 0.4578], ["Mg", 0.0186, 0.8055, 0.701], ["Mg", 0.2594, 0.81, 0.6384], ["O", 0.2768, 0.4485, 0.8797], ["Mg", 0.6842, 0.0086, 0.596], ["Hf", 0.641, 0.9719, 0.772], ["Mg", 0.8387, 0.2173, 0.6173], ["O", 0.5293, 0.5804, 0.475], ["O", 0.5289, 0.9475, 0.4927], ["Mg", 0.6713, 0.5342, 0.7971], ["O", 0.6811, 0.3596, 0.8072], ["O", 0.5634, 0.2234, 0.9648], ["Mg", 0.3721, 0.7934, 0.9211], ["O", 0.068, 0.4723, 0.7112], ["O", 0.9499, 0.0871, 0.6058], ["Mg", 0.5827, 0.7198, 0.7392], ["O", 0.7767, 0.0447, 0.7373], ["O", 0.0326, 0.4754, 0.9056], ["Mg", 0.5092, 0.5745, 0.6454], ["O", 0.1108, 0.5864, 0.8208], ["O", 0.2783, 0.2305, 0.6058], ["O", 0.1665, 0.1954, 0.6832], ["Mg", 0.8251, 0.3643, 0.7672], ["O", 0.3969, 0.3727, 0.9854], ["Mg", 0.7142, 0.9511, 0.5084], ["Mg", 0.0328, 0.2407, 0.8076], ["Mg", 0.627, 0.9395, 0.8805], ["Mg", 0.0473, 0.3019, 0.704], ["Mg", 0.6522, 0.4636, 0.5824], ["Mg", 0.9769, 0.5029, 0.8474], ["Mg", 0.0365, 0.675, 0.5983], ["Hf", 0.1662, 0.3397, 0.907], ["O", 0.4015, 0.8944, 0.6073], ["Mg", 0.9168, 0.4476, 0.6274], ["O", 0.6967, 0.3419, 0.7193], ["O", 0.5546, 0.1297, 0.5802], ["O", 0.1635, 0.014, 0.6303], ["O", 0.4617, 0.8785, 0.8787], ["Mg", 0.1322, 0.4017, 0.5438], ["O", 0.8668, 0.7139, 0.5922], ["Mg", 0.2042, 0.0263, 0.6954]]}, "structure_after_r2scan": {"lattice_angstrom": [[11.361, 0.0, 0.0], [0.0, 11.361, 0.0], [0.0, 0.0, 32.293]], "sites_fractional": [["Ge", 0.9706, 0.9913, 0.4447], ["Ge", 0.2608, 0.2897, 0.4371], ["Ge", 0.027, 0.5256, 0.4476], ["Ge", 0.234, 0.7391, 0.4396], ["Ge", 0.5054, 0.0706, 0.4523], ["Ge", 0.732, 0.2385, 0.4366], ["Ge", 0.4707, 0.5012, 0.4281], ["Ge", 0.7496, 0.7889, 0.435], ["Ge", 0.1163, 0.392, 0.3955], ["Ge", 0.3674, 0.1342, 0.3984], ["Ge", 0.1129, 0.8775, 0.4005], ["Ge", 0.3625, 0.641, 0.3885], ["Ge", 0.6198, 0.3773, 0.3931], ["Ge", 0.8787, 0.1314, 0.396], ["Ge", 0.6044, 0.9006, 0.3942], ["Ge", 0.8743, 0.6316, 0.4034], ["Ge", 0.0031, 0.2537, 0.352], ["Ge", 0.2462, 0.9979, 0.3548], ["Ge", 0.9973, 0.7487, 0.3537], ["Ge", 0.2476, 0.5008, 0.3494], ["Ge", 0.4963, 0.2481, 0.3511], ["Ge", 0.7508, 0.002, 0.3515], ["Ge", 0.5072, 0.7565, 0.3498], ["Ge", 0.7546, 0.5047, 0.3537], ["Ge", 0.125, 0.125, 0.3078], ["Ge", 0.375, 0.375, 0.3078], ["Ge", 0.125, 0.625, 0.3078], ["Ge", 0.375, 0.875, 0.3078], ["Ge", 0.625, 0.125, 0.3078], ["Ge", 0.875, 0.375, 0.3078], ["Ge", 0.625, 0.625, 0.3078], ["Ge", 0.875, 0.875, 0.3078], ["Ge", 0.0, 0.0, 0.2639], ["Ge", 0.25, 0.25, 0.2639], ["Ge", 0.0, 0.5, 0.2639], ["Ge", 0.25, 0.75, 0.2639], ["Ge", 0.5, 0.0, 0.2639], ["Ge", 0.75, 0.25, 0.2639], ["Ge", 0.5, 0.5, 0.2639], ["Ge", 0.75, 0.75, 0.2639], ["Ge", 0.125, 0.375, 0.2199], ["Ge", 0.375, 0.125, 0.2199], ["Ge", 0.125, 0.875, 0.2199], ["Ge", 0.375, 0.625, 0.2199], ["Ge", 0.625, 0.375, 0.2199], ["Ge", 0.875, 0.125, 0.2199], ["Ge", 0.625, 0.875, 0.2199], ["Ge", 0.875, 0.625, 0.2199], ["Ge", 0.0, 0.25, 0.1759], ["Ge", 0.25, 0.0, 0.1759], ["Ge", 0.0, 0.75, 0.1759], ["Ge", 0.25, 0.5, 0.1759], ["Ge", 0.5, 0.25, 0.1759], ["Ge", 0.75, 0.0, 0.1759], ["Ge", 0.5, 0.75, 0.1759], ["Ge", 0.75, 0.5, 0.1759], ["Ge", 0.125, 0.125, 0.1319], ["Ge", 0.375, 0.375, 0.1319], ["Ge", 0.125, 0.625, 0.1319], ["Ge", 0.375, 0.875, 0.1319], ["Ge", 0.625, 0.125, 0.1319], ["Ge", 0.875, 0.375, 0.1319], ["Ge", 0.625, 0.625, 0.1319], ["Ge", 0.875, 0.875, 0.1319], ["Ge", 0.0019, 0.0015, 0.0862], ["Ge", 0.2523, 0.2399, 0.088], ["Ge", 0.0052, 0.498, 0.0883], ["Ge", 0.2485, 0.7491, 0.0867], ["Ge", 0.4995, 0.9968, 0.0864], ["Ge", 0.7532, 0.2473, 0.0888], ["Ge", 0.5005, 0.5016, 0.0894], ["Ge", 0.7492, 0.7503, 0.0873], ["Ge", 0.1287, 0.3659, 0.0461], ["Ge", 0.3712, 0.1143, 0.0402], ["Ge", 0.1269, 0.8764, 0.0406], ["Ge", 0.3716, 0.6161, 0.0443], ["Ge", 0.6296, 0.3776, 0.0482], ["Ge", 0.8769, 0.1292, 0.042], ["Ge", 0.6221, 0.8709, 0.0411], ["Ge", 0.8805, 0.6257, 0.0454], ["Ge", 0.9888, 0.2706, 0.9988], ["Ge", 0.2701, 0.9672, 0.9909], ["Ge", 0.9785, 0.7698, 0.9999], ["Ge", 0.272, 0.4642, 0.0025], ["Ge", 0.4924, 0.2652, 0.0079], ["Ge", 0.7595, 0.9924, 0.0001], ["Ge", 0.4827, 0.7474, 0.0001], ["Ge", 0.7717, 0.4828, 0.0051], ["Mg", 0.6733, 0.5024, 0.7043], ["O", 0.0635, 0.2436, 0.8648], ["Mg", 0.1588, 0.9858, 0.7997], ["O", 0.7833, 0.5388, 0.7516], ["Mg", 0.1009, 0.4636, 0.7693], ["O", 0.8552, 0.8363, 0.6609], ["Mg", 0.2786, 0.621, 0.5766], ["O", 0.4794, 0.8321, 0.7725], ["Mg", 0.5458, 0.2081, 0.6298], ["Mg", 0.3915, 0.3146, 0.5114], ["O", 0.3978, 0.2637, 0.7228], ["O", 0.947, 0.3887, 0.7986], ["O", 0.7358, 0.531, 0.9555], ["O", 0.3169, 0.7991, 0.4794], ["O", 0.9953, 0.0547, 0.798], ["O", 0.6042, 0.6444, 0.6775], ["O", 0.3017, 0.8791, 0.6868], ["O", 0.6784, 0.7633, 0.4826], ["O", 0.2965, 0.2105, 0.9131], ["O", 0.882, 0.3822, 0.9845], ["Mg", 0.8605, 0.4301, 0.9216], ["Mg", 0.2363, 0.6081, 0.8506], ["Mg", 0.4526, 0.0432, 0.5349], ["O", 0.9623, 0.6994, 0.7414], ["Mg", 0.6572, 0.6562, 0.9276], ["O", 0.3291, 0.6295, 0.6358], ["O", 0.7038, 0.8134, 0.7391], ["Mg", 0.6544, 0.4585, 0.4906], ["Mg", 0.3852, 0.5269, 0.7706], ["O", 0.6261, 0.8635, 0.6351], ["O", 0.9033, 0.2281, 0.7326], ["O", 0.7029, 0.1338, 0.645], ["Mg", 0.438, 0.3021, 0.924], ["Mg", 0.7113, 0.9235, 0.6872], ["O", 0.7984, 0.5238, 0.8704], ["O", 0.7392, 0.3072, 0.4853], ["O", 0.0197, 0.4979, 0.5793], ["O", 0.5413, 0.3914, 0.5316], ["O", 0.8467, 0.9005, 0.4607], ["Mg", 0.5202, 0.7864, 0.5875], ["Mg", 0.4946, 0.7711, 0.4913], ["Mg", 0.6645, 0.1666, 0.9203], ["O", 0.5472, 0.9667, 0.7083], ["Mg", 0.1654, 0.123, 0.5184], ["Mg", 0.7283, 0.705, 0.5433], ["Hf", 0.1969, 0.553, 0.6802], ["O", 0.2854, 0.0196, 0.5404], ["O", 0.0053, 0.4482, 0.4938], ["O", 0.4115, 0.1114, 0.6559], ["O", 0.0944, 0.694, 0.657], ["O", 0.3582, 0.1561, 0.8313], ["Mg", 0.5327, 0.2065, 0.8315], ["Mg", 0.3128, 0.0521, 0.604], ["O", 0.3949, 0.6017, 0.8269], ["Mg", 0.4873, 0.7478, 0.8254], ["Hf", 0.7434, 0.7083, 0.637], ["Mg", 0.2811, 0.8441, 0.543], ["Mg", 0.7057, 0.3739, 0.8616], ["O", 0.7454, 0.5424, 0.5279], ["O", 0.0228, 0.9673, 0.6999], ["Mg", 0.9475, 0.1573, 0.8996], ["O", 0.6114, 0.6296, 0.5951], ["O", 0.3728, 0.8481, 0.9813], ["Mg", 0.3057, 0.2526, 0.6718], ["O", 0.1422, 0.6261, 0.4617], ["Mg", 0.8842, 0.4556, 0.5396], ["Mg", 0.7814, 0.6973, 0.8545], ["O", 0.5425, 0.0946, 0.8829], ["Mg", 0.342, 0.3779, 0.6029], ["O", 0.1927, 0.4867, 0.9578], ["O", 0.5367, 0.3504, 0.8782], ["Mg", 0.8886, 0.9473, 0.8316], ["O", 0.251, 0.5566, 0.7369], ["O", 0.2805, 0.0554, 0.7513], ["Mg", 0.4165, 0.44, 0.8489], ["O", 0.7404, 0.0268, 0.9473], ["Mg", 0.8097, 0.7172, 0.7707], ["O", 0.8217, 0.5539, 0.6605], ["O", 0.0585, 0.2264, 0.5529], ["O", 0.5035, 0.6914, 0.9495], ["Mg", 0.8491, 0.8876, 0.9257], ["Hf", 0.3096, 0.2249, 0.7755], ["O", 0.5105, 0.3937, 0.6211], ["O", 0.2412, 0.9733, 0.9375], ["Mg", 0.4583, 0.9271, 0.6588], ["O", 0.0081, 0.7413, 0.9477], ["O", 0.6515, 0.6819, 0.8169], ["Mg", 0.055, 0.7275, 0.791], ["O", 0.4124, 0.3643, 0.7951], ["O", 0.1543, 0.2935, 0.7709], ["O", 0.3002, 0.4583, 0.5497], ["O", 0.9648, 0.2884, 0.6425], ["Mg", 0.9234, 0.1099, 0.5403], ["O", 0.1819, 0.8309, 0.7794], ["O", 0.4828, 0.1757, 0.4941], ["O", 0.257, 0.4101, 0.6541], ["O", 0.1698, 0.7495, 0.576], ["Mg", 0.4478, 0.5406, 0.5277], ["O", 0.2111, 0.98, 0.8571], ["Mg", 0.5471, 0.3238, 0.7539], ["Mg", 0.9319, 0.0571, 0.7412], ["Hf", 0.0918, 0.1796, 0.6165], ["Mg", 0.6377, 0.2169, 0.5305], ["Mg", 0.9129, 0.5622, 0.7124], ["Hf", 0.3478, 0.0583, 0.8811], ["O", 0.7092, 0.9603, 0.8246], ["O", 0.5417, 0.1304, 0.7735], ["O", 0.8648, 0.8762, 0.9878], ["O", 0.0217, 0.0489, 0.492], ["O", 0.798, 0.2662, 0.8998], ["O", 0.6396, 0.8623, 0.5526], ["Mg", 0.107, 0.6091, 0.927], ["Mg", 0.321, 0.8692, 0.748], ["O", 0.6606, 0.0992, 0.4471], ["O", 0.2113, 0.7221, 0.8978], ["O", 0.4155, 0.7012, 0.5448], ["O", 0.5388, 0.5381, 0.7472], ["Mg", 0.1208, 0.8902, 0.8977], ["O", 0.7913, 0.3604, 0.5845], ["Mg", 0.9725, 0.9586, 0.6402], ["O", 0.7548, 0.0833, 0.5376], ["O", 0.2301, 0.2612, 0.4901], ["Mg", 0.7507, 0.1857, 0.7028], ["O", 0.0391, 0.2319, 0.9495], ["O", 0.9549, 0.9769, 0.8909], ["O", 0.7235, 0.7935, 0.9014], ["Mg", 0.4483, 0.0982, 0.7182], ["O", 0.9046, 0.7738, 0.8218], ["O", 0.3753, 0.3948, 0.4534], ["Mg", 0.0016, 0.7973, 0.6973], ["Mg", 0.2438, 0.8005, 0.6347], ["O", 0.2654, 0.4423, 0.8763], ["Mg", 0.67, 0.0029, 0.5915], ["Hf", 0.6267, 0.9633, 0.7678], ["Mg", 0.8261, 0.2139, 0.6148], ["O", 0.523, 0.5752, 0.4732], ["O", 0.5173, 0.9502, 0.4875], ["Mg", 0.653, 0.528, 0.7924], ["O", 0.6657, 0.3533, 0.8037], ["O", 0.5542, 0.2236, 0.9612], ["Mg", 0.3647, 0.7846, 0.9181], ["O", 0.0509, 0.4649, 0.7061], ["O", 0.9331, 0.0815, 0.6013], ["Mg", 0.5649, 0.7138, 0.7334], ["O", 0.762, 0.0348, 0.7328], ["O", 0.0231, 0.4698, 0.9028], ["Mg", 0.4931, 0.5662, 0.6404], ["O", 0.0983, 0.5776, 0.817], ["O", 0.262, 0.2246, 0.5996], ["O", 0.1515, 0.186, 0.6786], ["Mg", 0.8095, 0.3567, 0.7637], ["O", 0.3906, 0.3708, 0.9833], ["Mg", 0.7, 0.9462, 0.5037], ["Mg", 0.0187, 0.2336, 0.8046], ["Mg", 0.6138, 0.9312, 0.8755], ["Mg", 0.0329, 0.2923, 0.7009], ["Mg", 0.6456, 0.4561, 0.5797], ["Mg", 0.9652, 0.4943, 0.8444], ["Mg", 0.0224, 0.6719, 0.5947], ["Hf", 0.1561, 0.3339, 0.9043], ["O", 0.3835, 0.8878, 0.6029], ["Mg", 0.9105, 0.4423, 0.6239], ["O", 0.6783, 0.3334, 0.7151], ["O", 0.5431, 0.1263, 0.576], ["O", 0.1473, 0.0066, 0.6255], ["O", 0.4504, 0.8688, 0.8748], ["Mg", 0.1228, 0.3927, 0.5392], ["O", 0.8515, 0.7076, 0.5871], ["Mg", 0.1872, 0.0174, 0.692]]}, "definitions": "The barrier for holes is the channel's valence edge less the insulator's, and that for electrons is the insulator's conduction edge less the channel's. By our own rule, the glass's valence edge passes over one filled level for every 20 anions, which in oxides usually puts it 0.2 to 0.7 eV under the highest, and with nitrogen can put it further. Its conduction edge passes over up to as many empty levels that are spread over fewer than ten atoms.", "run_times": ["r²SCAN and HSE06 on the channel's crystal in our DFT code (8 atoms): 44 s on 16 vCPUs (Intel Xeon).", "melt, quench and vibrations of the glass with PET-MAD, 6 runs (126 atoms): 3,063 to 3,180 s each on 4 vCPUs (AMD EPYC).", "r²SCAN relaxation of the glass in our DFT code, 6 runs (126 atoms): 109 to 370 s each on 16 vCPUs (AMD EPYC, Intel Xeon).", "levels of the glass in our DFT code, once with HSE06 and twice with dielectric-dependent PBE0, 6 runs (126 atoms): 371 to 721 s each on 16 vCPUs (AMD EPYC).", "melt and quench of the insulator on the channel with PET-MAD, 10 runs (257 atoms): 1,273 to 5,210 s each on 16 vCPUs (AMD EPYC).", "r²SCAN relaxation of the stack in our DFT code, 10 runs (257 atoms): 260 to 1,007 s each on 16 vCPUs (AMD EPYC, Intel Xeon)."]}